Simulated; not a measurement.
{"formula": "Cs2CrCl5", "space_group": "P4/mmm", "property": "magnetic ground state among collinear orders", "method": {"name": "r²SCAN+U+rVV10 (U = 1 eV on Cr)", "program": "dft", "known_error": "On oxides and halides with a U in our tests, it told rightly whether a magnet has a net moment or is an antiferromagnet in 158 of 184, missed measured ordered moments by 0.3 μB on average, and gave an order to 10 of 11 that really have none. Its competing phases and elements may have used any of our builds. Put on one zero, their energies agreed within 0.13 meV per atom in nine of ten, but about one magnetic run in fifty ended in another state."}, "notes": ["The moments are spins alone, and a site's is that within a sphere whose radius is about 0.4 of its atom's shortest bond.", "In our tests on five chlorides and bromides, the gap in r²SCAN with a U was up to 1.5 eV too narrow."], "caution": "Some of these results are doubtful; see the notes after them.", "structure": {"cell": {"a": 7.289, "c": 4.843}, "sites": [["Cs", "2e", 0, 0.5, 0.5], ["Cr", "1a", 0, 0, 0], ["Cl", "1b", 0, 0, 0.5], ["Cl", "4j", 0.2277, 0.2277, 0]], "relaxed_in": "r²SCAN+U+rVV10 (U = 1 eV on Cr)", "starting_structure": "a calculated one from the Alexandria database"}, "values": {"magnetic_order": "antiferromagnetic", "kind_of_order_is_decided_in_this_method": true, "net_moment_μB_per_formula_unit": 0.0, "site_moments_μB": {"Cr": [2.73, -2.73]}, "list_of_orders": [{"order": "the ground state's order (spins opposed in all of the Cr–Cr pairs at 4.84 Å and all at 7.29 Å)", "energy_meV_per_magnetic_atom": -12.6}, {"order": "spins opposed in all of the Cr–Cr pairs at 4.84 Å and half at 7.29 Å", "energy_meV_per_magnetic_atom": -12.3}, {"order": "spins opposed in all of the Cr–Cr pairs at 4.84 Å and none at 7.29 Å", "energy_meV_per_magnetic_atom": -12.1}, {"order": "spins opposed in none of the Cr–Cr pairs at 4.84 Å and all at 7.29 Å", "energy_meV_per_magnetic_atom": -0.4}, {"order": "parallel spins", "energy_meV_per_magnetic_atom": 0}]}, "ground_state": {"method": "r²SCAN+U+rVV10", "program": "dft", "energy_above_hull_meV_per_atom": 40}, "notes_on_the_results": {"notes": ["By their coarse meshes of k-points, the list's energies can be several meV off.", "Spins are opposed in all of the Cr–Cr pairs at 4.84 Å. The spins form alternating (111) layers, 3.5 Å apart. The pairs that Cl bridges at over 140° are Cr–Cl–Cr at 4.84 Å (180°), all opposed.", "This is the lowest state found from seven collinear starts. The list's distances and energies, per Cr, are from rougher runs with fewer k-points, on the structure relaxed from parallel spins. With the full k-points, and relaxed only where that promised a gain, this state lies 12.5 meV per Cr below parallel spins. Relaxing this order promised next to no gain, so its structure is the one to which the parallel start relaxed. The list leaves out further states, from −0.2 up."]}}